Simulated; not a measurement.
{"formula": "LaGaO3", "space_group": "Pnma", "property": "relaxed structure and ground state", "method": {"name": "PBEsol", "program": "dft", "in_general": "The crystal is relaxed with density functional theory in a plane-wave PAW code, using PBEsol, a GGA functional, with spin. DFT starts from a learned potential's guess (PET-MAD or PET-OMat) where that lies near the starting structure, and from the starting structure too where the guess goes far. A few collinear magnetic orders are tried wherever a moment survives, and the relaxation keeps the starting symmetry unless such an order lowers it. All this is at 0 K, for perfectly ordered crystals, without zero-point energy, spin–orbit coupling, a Hubbard U or long-range dispersion forces."}, "structure": {"cell": {"a": 5.497, "b": 7.766, "c": 5.501}, "sites": [["La", "4c", 0.0278, 0.25, 0.4933], ["Ga", "4a", 0, 0, 0], ["O", "4c", -0.0118, 0.25, 0.9266], ["O", "8d", 0.2204, 0.5396, 0.7212]], "relaxed_in": "PBEsol", "starting_structure": "a measured one from the Crystallography Open Database", "before_relaxation": {"space_group": "Pnma", "cell": {"a": 5.49, "b": 7.771, "c": 5.523}, "sites": [["La", "4c", 0.0175, 0.25, 0.4964], ["Ga", "4a", 0, 0, 0], ["O", "4c", 0.005, 0.25, 0.9335], ["O", "8d", 0.219, 0.5371, 0.72]]}}, "values": {"volume_Å3_per_atom": 11.74, "density_g_per_cm3": 7.26, "formation_energy_eV_per_atom": -2.771, "band_gap_eV": 3.68, "least_direct_gap_eV": 3.8, "magnetic_order": "none"}, "measured": ["Measured at an unlisted temperature: a = 5.490 Å, b = 7.771 Å and c = 5.523 Å (Vasylechko et al., Materials Research Bulletin 35, 333, 2000; COD 1526869). The relaxed volume is 0.3% smaller. In the measured cell, the relaxed fractional coordinates put every atom within 0.10 Å of its measured place."], "notes_on_the_results": {"notes": ["Relaxed LaGaO₃: space group Pnma, 20 atoms in the primitive cell, 11.74 Å³ per atom, 7.26 g/cm³", "Neighbours: La has 9 O at 2.39 to 3.00 Å [1 more O at 3.12 Å]. Ga has 6 O at 1.98 Å [GaO₆ octahedron]. O1 has 2 Ga at 1.98 Å (156° apart) and 3 La (1 at 2.39, 1 at 2.57 and 1 at 3.00 Å). O2 has 2 Ga at 1.98 Å (158° apart) and 3 La (1 at 2.43, 1 at 2.61 and 1 at 2.78 Å). The shortest La–Ga distance is 3.24 Å, La–La 3.84 Å and Ga–Ga 3.88 Å.", "Formation energy: −2.771 eV per atom, from double hcp La (space group P6_3/mmc), α-Ga (space group Cmce) and O₂ molecules.", "Magnetism: no moments survive from a start with parallel spins.", "Band gap (PBEsol): 3.68 eV, indirect, from the zone-boundary point k = (0.5, 0, 0.5) to Γ. The least direct gap is 3.80 eV, at Γ. Here k is in the reciprocal axes of the conventional cell."]}, "run_times": {"this_calculation": ["PBEsol single point, 2 runs (20 atoms): 8 s (150 k-points) and 9 s (36 k-points, spin-polarised) on 4 vCPUs (AMD EPYC).", "PBEsol relaxation (20 atoms, 36 k-points, 7 steps): 24 s on 4 vCPUs (AMD EPYC).", "PBEsol single point with band energies, 2 runs (20 atoms, 36 k-points): 5 s (bands at 13 k-points) and 13 s (bands at 71 k-points) on 4 vCPUs (AMD EPYC).", "Together these used 3.9 vCPU-minutes."]}}